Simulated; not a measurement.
{"formula": "Au2In2Se3S", "space_group": "C2", "property": "Mössbauer parameters", "of": {"nucleus": "197Au"}, "method": {"name": "r²SCAN+rVV10", "program": "dft", "known_error": "Those of linear gold(I) were 11 to 38% too small, and those of square-planar gold(III) up to 1.9 mm/s off, most of all where the measured one is near zero."}, "notes": ["Spin–orbit coupling is left out, which can move the gradients at and beside Au and In. In our tests it moved some heavy elements' by next to nothing, and Bi's in Bi₂Se₃ by over half.", "The remaining notes are on the crystal's structure and ground state.", "The gap in r²SCAN+rVV10 is typically 20 to 30% too narrow, by our tests.", "With spin–orbit coupling a gap in r²SCAN+rVV10 is usually too narrow, so it needn't be nearer the real one than the gap without."], "caution": "The crystal's structure or ground state is in some doubt; see the notes after the results.", "values": {"sites": {"Au": {"isomer_shift_mm_per_s": null, "quadrupole_splitting_mm_per_s": -4.32, "Vzz_1e21_V_per_m2": -40.3, "asymmetry": 0.26, "Vzz_axis": "along its bonds to S and Se"}}}, "structure": {"cell": {"a": 12.524, "b": 6.088, "c": 6.197, "beta": 118.8}, "sites": [["Au", "4c", 0.1295, 0, 0.6977], ["In", "4c", 0.1294, 0.489, 0.3454], ["Se", "2a", 0, 0.2223, 0], ["Se", "4c", 0.269, 0.3067, 0.778], ["S", "2b", 0, 0.7012, 0.5]], "relaxed_in": "r²SCAN+rVV10", "starting_structure": "a calculated one from the Open Quantum Materials Database"}, "ground_state": {"method": "r²SCAN+rVV10", "program": "dft", "energy_above_hull_meV_per_atom": 67, "magnetic_order": "none"}, "notes_on_the_results": {"notes": ["The parameters are for atoms at rest. Velocities are for the γ ray of 77.3 keV. The splitting has the sign of eQVzz, for the ground level's tabulated quadrupole moment Q of +547 mb (Stone, IAEA, INDC(NDS)-0833, 2021).", "At Au the isomer shift comes out as +1.03 mm/s.", "By Löwdin's projections in the DFT code, Au's d orbitals hold 9.71 electrons, and dxy + dx²−y² − (dxz + dyz)/2 − dz² is +0.18, with z along the axis of Vzz. These counts move charge from anions to cations, so they compare only between sites with like neighbours, and to about 0.03 electron. A positive imbalance makes Vzz more positive, but uneven p orbitals, which aren't counted, often outweigh it.", "The isomer shift is against a source in Pt, from the density at the nucleus by a straight line that is fitted to the measured shifts of 12 sites. It misses those by nearly a fifth of their range, so the shift isn't given as a value.", "The remaining notes are on the crystal's structure and ground state.", "The crystal's relaxation moved far from the starting structure."]}, "run_times": {"this_property": ["r²SCAN+rVV10 single point with electric field gradients (8 atoms, 200 k-points): 82 s on 4 vCPUs (Intel Xeon).", "r²SCAN+rVV10 single point (8 atoms, 200 k-points): 43 s on 4 vCPUs (AMD EPYC).", "Together these used 8.3 vCPU-minutes."]}}